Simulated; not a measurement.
{"fragment": "Al(C2H5)F", "formula": "AlC2H5F", "face": "RuAl(110)", "about": "Part of a network of reactions for the thermal atomic layer deposition of RuAl on itself. The slab was cut from the crystal at rev-vdW-DF2's lattice (a = 2.993 Å), and is 6.3 Å thick, with its lowest 50% of atoms held and Al and Ru outermost. In rev-vdW-DF2 its surface energy is 42% above that of the lowest face that was tried, (100), at chemical potentials midway between those of the film's equilibria with its two neighbouring solids. In rev-vdW-DF2's tests of this slab with Cl, CO and an adatom, a finer k-mesh than the energies' moved an energy of adsorption by up to 0.007 eV (0.4%), a wider cell (where the site was the same) by 0.01 eV (0.6%), and more held layers by 0.05 eV (2.7%), where the percentages are of those energies' mean size. The clean slab has no moment in rev-vdW-DF2, but r²SCAN+rVV10 has a magnetic state that is 1 meV an atom lower, which isn't used.", "method": "Plane-wave PAW DFT. rev-vdW-DF2 made the structures and vibrations, from starts that learned potentials proposed, and r²SCAN+rVV10, optB88-vdW and RPBE are single points on those structures. optB88-vdW is close kin to rev-vdW-DF2, so their agreement shows little, and RPBE has no dispersion, so it binds large fragments too weakly. A star marks what is adsorbed. Each fragment is alone in its cell on a clean face, where a film that grows is crowded and rough. Energies are electronic, with no zero-point energy unless they say so. The slab is Al32Ru32, with its lowest 32 atoms held, in a cell of 1.01 nm² by 25 Å, with a dipole correction. Its k-mesh is 2×2 shifted for structures and 3×3 for energies, which are extrapolated from a Gaussian smearing of 0.2 eV. Each energy had a search for lower electronic states. rev-vdW-DF2's also tested for a magnet, and the other methods have spin only where it found one. Free molecules and solids were relaxed in rev-vdW-DF2 too, in cells and meshes of their own, and each method has one cutoff for them and the slab. Atoms count as bonded within 1.22 times the sum of their covalent radii plus 0.1 Å, and hollows of different stacking aren't told apart. Wavenumbers are with the slab held still, so by the reduced mass the stretch of a bond to one of its atoms is too low, by up to about half where that atom is much the lighter.", "search": "The learned potential PET-MAD relaxed 112 starts, which were made by docking it at random sites. It then tried 64 changes to the lowest. Another learned potential relaxed 144 more starts. DFT relaxed 5 of the proposed structures.", "known_errors": ["Against 9 binding energies of H, O and small molecules on Ru, Rh and Ir, derived from measurements, the mean absolute error was 0.33 eV (29% of the mean size) in rev-vdW-DF2, 0.49 (43%) in r²SCAN+rVV10, 0.33 (29%) in optB88-vdW and 0.29 (25%) in RPBE. In rev-vdW-DF2, all of them were too strong. RPBE's error is mostly that of NH₃ and two alkanes, which it binds too weakly or not at all. In rev-vdW-DF2, 7 differences between them of over 0.2 eV (0.61 on average) were 25% off, and 100% had the right sign. So rev-vdW-DF2 missed our pass mark (0.2 eV and 25%, with differences under 50% off and 85% right in sign). Trends between faces are barely tested. No measured case had a halogen, a precursor or a large ligand, or was on Mo or a compound.", "In all 26 whole reactions that were checked against tabulated enthalpies (of metal halides, carbonyls and RuO₄), all four methods put the way from the gaseous precursor to the film too far uphill, by a mean 1.6 to 1.9 eV a molecule (47% to 57% of the mean size). Their spread doesn't show this error, and how it's shared among the steps is unknown.", "A random 75 early fragments were searched again, about three times as hard and from another seed. In rev-vdW-DF2 that found a state over 0.1 eV lower (3% of a mean formation energy) in 6 of them, by at most 0.8 eV. The larger ones among them had had about 50 to 65 starts on PET-MAD, where later ones have 112."], "first_starts_that_became_something_else_on_PET-MAD": {"AlF* + C2H5*": 15}, "formation_energy_eV": {"reaction": "Al(solid) + 2 CH4(g) + HF(g) → Al(C2H5)F* + 2 H2(g)", "rev-vdW-DF2": -1.64, "r²SCAN+rVV10": -1.76, "optB88-vdW": -1.79, "RPBE": -0.62, "range": "1.17 eV, 81% of their mean size (0.15 eV without RPBE)", "signs": "agree"}, "in_rev-vdW-DF2": {"bonded": "Al to 2 Al and 2 Ru; C to 1 Ru", "bonds_to_the_slab_Å": {"Al1–Ru(s)": [2.44, 2.47], "Al1–Al(s)": [2.85, 2.92], "C2–Ru(s)": [2.37]}, "own_bonds_Å": {"Al1–C2": 2.19, "C2–H3": 1.11, "C2–H4": 1.1, "C2–C5": 1.54, "C5–H6": 1.1, "C5–H7": 1.1, "C5–H8": 1.1, "Al1–F9": 1.67}, "bader_charge_e": 0.63, "bader_charges_e": {"Al1": 1.97, "C2": -0.5, "H3": 0.01, "H4": 0.02, "C5": 0.02, "H6": 0.01, "H7": -0.02, "H8": -0.01, "F9": -0.88}, "work_function_eV": {"clean": 4.91, "with_it": 5.04}, "d_band_centre_of_the_bonded_atoms_when_clean_eV": -0.83, "largest_move_of_a_slab_atom_Å": 0.21, "wavenumbers_cm-1": "38 62 65 134 139 177 188 194 266 290 377 513 795 875 939 969 1138 1196 1369 1382 1417 1439 2882 2904 2926 2961 2975", "poses_and_their_eV_above_it_on_the_structures_mesh": [["Al to 2 Al and 2 Ru; C to 1 Ru", 0.0], ["Al to 2 Al and 2 Ru; C to 1 Ru; H to 1 Ru", 0.0], ["Al to 2 Al and 2 Ru; F to 1 Al", 0.07], ["Al to 2 Al and 2 Ru", 0.17]], "structure_Å": "Al1 0.00 0.00 1.96; C2 -1.05 -1.84 2.49; H3 -1.54 -1.12 3.18; H4 -1.87 -2.53 2.26; C5 0.06 -2.60 3.25; H6 -0.30 -2.95 4.23; H7 0.40 -3.48 2.68; H8 0.96 -1.99 3.44; F9 0.27 0.58 3.50; Al(s) -1.72 1.11 -0.03; Al(s) 1.71 -1.30 -0.03; Ru(s) -0.90 -1.38 0.17; Ru(s) 0.90 1.19 -0.01"}, "run_times": ["a search for a fragment's poses with the learned potential PET-MAD (73 atoms): 352 s on 16 vCPUs (AMD EPYC).", "relaxations with a learned potential, and not DFT (73 atoms): 24 s on one shared H100.", "rev-vdW-DF2 relaxation of a slab, 6 runs (64 to 73 atoms): 22 to 190 s each on 16 vCPUs (AMD EPYC, Intel Xeon).", "rev-vdW-DF2 single point on a slab, with a search for lower electronic states, 4 runs (64 to 73 atoms): 15 to 615 s each on 16 vCPUs (AMD EPYC, Intel Xeon).", "r²SCAN+rVV10 single point on a slab, with a search for lower electronic states, 2 runs (64 to 73 atoms): 104 to 202 s each on 16 vCPUs (AMD EPYC, Intel Xeon).", "optB88-vdW single point on a slab, with a search for lower electronic states, 2 runs (64 to 73 atoms): 29 to 36 s each on 16 vCPUs (AMD EPYC).", "RPBE single point on a slab, with a search for lower electronic states, 2 runs (64 to 73 atoms): 24 to 103 s each on 16 vCPUs (AMD EPYC, Intel Xeon).", "rev-vdW-DF2 force constants of an adsorbate by finite differences in the DFT code, 2 runs (73 atoms): 428 to 562 s each on 16 vCPUs (AMD EPYC, Intel Xeon)."]}